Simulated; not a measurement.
{"formula": "Cu2GeS3", "space_group": "Cc", "property": "point defect", "of": {"defect": "interstitial Ge"}, "method": {"name": "HSE06 supercell at one k-point, with the atoms held where r²SCAN left them after a search in PBEsol, and corrected for its size", "program": "VASP 6.6.1, with our DFT code for the band gap and the permittivities, and pydefect 0.10.1 for the correction", "known_error": "This sort of defect wasn't checked systematically, but donors' levels deeper than 0.1 eV were 0.3 eV from measured ones on average, and anion vacancies' 0.5 eV."}, "notes": ["Charges from +4 to 0 were calculated, in a supercell of 48 atoms whose images lie 9.8 Å apart. There, at one mean-value k-point, away from Γ, VASP relaxed 18 defect structures with PBEsol, and then, with r²SCAN, the best at each charge that the defect held. A relaxation stops, often at its first step in the second functional, once it is predicted to gain under 4 meV more in the first or 8 meV in the second, and that gain is counted. One that runs out of steps may have up to 50 meV left. The size correction (after Kumagai and Oba) uses a static permittivity of 10.9 to 13.5 by axis, from our DFT code's perturbation theory with r²SCAN. That functional gives this crystal a direct gap of only 0.43 eV, so the permittivity is a rough one, from a coarse k-mesh that avoids the points of high symmetry.", "Only its likeliest places were calculated, so a lower one may have been missed. Only the nearest neighbours are listed, so longer bonds may be left out.", "The remaining notes are on the crystal's structure and ground state.", "r²SCAN puts Cu's and Ag's filled d levels too high, so such a compound's gap is typically 0.6 to 1.1 eV too narrow, and can close."], "caution": "Some of these results are doubtful; see the notes after them.", "structure": {"cell": {"a": 6.423, "b": 11.211, "c": 6.443, "beta": 109.05}, "sites": [["Cu", "4a", 0, 0.0848, 0], ["Cu", "4a", 0.0043, 0.2521, 0.4993], ["Ge", "4a", 0.02, 0.4126, 0.0186], ["S", "4a", 0.3796, 0.0824, 0.1328], ["S", "4a", 0.3807, 0.2471, 0.6259], ["S", "4a", 0.384, 0.4155, 0.1243]], "relaxed_in": "r²SCAN", "starting_structure": "a calculated one from the Materials Project"}, "values": {"host_band_gap_eV": 1.19, "stable_charges": null, "transition_levels": [{"charges": "+2/0", "above_valence_band_eV": null, "below_conduction_band_eV": null}]}, "ground_state": {"method": "r²SCAN", "program": "our DFT code", "energy_above_hull_meV_per_atom": 9, "magnetic_order": "none"}, "notes_on_the_results": {"notes": ["VASP then ran HSE06 on three of the defect's structures and on the perfect cell, with the atoms held. Those are the states that were stable in r²SCAN or might become so, and the hybrid hasn't tested any other charge. The valence-band top is the perfect cell's highest level, moved by r²SCAN's step from its k-point to the true top, and the gap of 1.2 eV is HSE06's by our DFT code.", "The study in r²SCAN has these doubts. At a charge of +2, but for the move of the valence-band top to HSE06's, holes are bound hardly more deeply than in the perfect crystal, if at all, and may lie on the host. So that charge isn't counted. Whether a charge more positive than 0 is stable isn't known, since that turns on an energy that this method can't give. The hybrid ran only on its structures, so a level beside a charge of +2 isn't settled here either.", "As the Fermi level rises through the gap, the defect's charge seems to go from +2 to 0. (+2/0) isn't settled, and came out 0.50 eV above the valence-band top and 0.70 eV below the conduction-band bottom. It takes more than one electron at once (negative U), and there the charge +1 lies 0.13 eV higher. No negative state was found to be stable in the gap.", "Counting from the valence-band top, the study from r²SCAN's energies, in the same gap, has (+2/0) at 0.58 eV. Not all of that study's levels are settled.", "At a charge of +2, it has 3 Cu at 2.39 Å, 5 S at 2.57 to 2.90 Å and 1 Ge at 2.73 Å. At a charge of 0, it has 3 Cu at 2.49 to 2.55 Å, 5 S at 2.54 to 3.02 Å and 1 Ge at 2.55 Å, and one S atom has moved 0.7 Å away from it.", "No run was made at a negative charge, since the search stops where PBEsol shows no level of the defect's own for more electrons, so such a state isn't ruled out. Not every starting structure settled in the search for a distortion that traps an electron at a charge of +2, so a lower state at a charge of +1 may have been missed."]}, "run_times": {"this_property": ["Our DFT code, r²SCAN single point (12 atoms, 36 k-points): 11 s on 4 vCPUs (AMD EPYC).", "Our DFT code, HSE06 single point with band energies (12 atoms, 80 k-points, bands at 3 k-points): 2.4 min on 16 vCPUs (AMD EPYC).", "Our DFT code, r²SCAN single point with band energies (12 atoms, 100 k-points, bands at 4 k-points): 19 s on 4 vCPUs (AMD EPYC).", "Our DFT code, r²SCAN DFPT permittivity and Born charges with their ground state (12 atoms, 36 k-points): 2.9 min on 16 vCPUs (AMD EPYC).", "Our DFT code, r²SCAN DFPT Γ-point phonons with their ground state (12 atoms, 36 k-points): 16 min on 16 vCPUs (AMD EPYC).", "pydefect, finite-size charge corrections, 17 runs: 2 to 4 s each on 4 vCPUs (AMD EPYC), summing to 45 s.", "Its runs, timed or not, include those on the perfect crystal, and the semilocal search for the defect's structures."]}}